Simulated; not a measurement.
{"formula": "Rb2TlCrBr6", "space_group": "P2_1/c", "property": "effective masses", "method": {"name": "r²SCAN+U+rVV10 without spin–orbit coupling or phonons, as the bare bands' conductivity masses, averaged over each edge's carriers at 300 K", "program": "The DFT code and BoltzTraP2 26.3.1"}, "notes": ["A carrier's mass is the harmonic mean over directions.", "The distance to the next band is the least at one k-point, among the states within 0.1 eV of the edge.", "Spin–orbit coupling on its heavy atoms can change the masses markedly.", "The moments are held in their order, which a real crystal may have lost at 300 K. Another order, even of nearly the same energy, can halve or double a heavy mass.", "Values are capped at 50 mₑ. A heavier mass is only rough, and the interpolation's noise can make it far too light.", "These masses can depend strongly on the U, and with the same U two codes differed by a quarter in one of our tests. Real carriers in such a crystal may hop as small polarons, which are left out.", "The remaining notes are on the crystal's structure and ground state.", "In our tests on five chlorides and bromides, the gap in r²SCAN with a U was up to 1.5 eV too narrow.", "r²SCAN+U+rVV10 can choose the wrong magnetic order, or give one to a crystal that really has none."], "caution": "Some of these results are doubtful; see the notes after them.", "structure": {"cell": {"a": 7.507, "b": 8.051, "c": 13.411, "beta": 124.46}, "sites": [["Rb", "4e", 0.2829, 0.0763, 0.754], ["Tl", "2a", 0, 0, 0], ["Cr", "2d", 0.5, 0, 0.5], ["Br", "4e", 0.1987, 0.0111, 0.2779], ["Br", "4e", 0.2563, 0.6643, 0.0381], ["Br", "4e", 0.3737, 0.2294, 0.0374]], "relaxed_in": "r²SCAN+U+rVV10 (U = 1 eV on Cr)", "starting_structure": "a calculated one from the Alexandria database"}, "values": {"electron_mass_mₑ": 11, "electron_masses_by_direction_mₑ": {"along b": 6.7, "at 21° from the normal to the bc plane": 9.0, "along [10−1]": "over 50"}, "electron_density_of_states_mass_mₑ": 8.9, "effective_density_of_conduction_states_at_300_K_per_cm3": 6.7e+20, "distance_to_the_next_conduction_band_of_its_spin_eV": 0.0, "hole_mass_mₑ": 2.5, "hole_masses_by_direction_mₑ": {"at 4° from a": 1.6, "at 4° from the normal to the ab plane": 3.1, "along b": 3.9}, "hole_density_of_states_mass_mₑ": 5.2, "effective_density_of_valence_states_at_300_K_per_cm3": 2.9e+20, "distance_to_the_next_valence_band_of_its_spin_eV": 0.0}, "ground_state": {"method": "r²SCAN+U+rVV10", "program": "dft", "energy_above_hull_meV_per_atom": 29, "magnetic_order": "antiferromagnetic"}, "notes_on_the_results": {"notes": ["Electrons: 6.67 mₑ along b, 8.98 at 21° from the normal to the bc plane and 59 along [10−1], with a harmonic mean of 10.8. Their density-of-states mass, with all bands and valleys, is 8.92 mₑ. At the edge's own wavevector, the next band of its spin lies 0.03 eV higher. Among the states within 0.1 eV of the edge, that vertical distance falls to zero.", "The magnetic cell is twice as large as the crystal's primitive cell. That folds the bands, so the next band can be the same one, brought from another wavevector.", "A check of the slopes at some points suggests that the interpolation makes the holes about 10% too heavy."], "on_the_method": {"known_error": "We have no test on magnets or on bands as narrow as its electrons', whose masses depend strongly on the functional and the U, and whose real carriers often hop as small polarons."}}, "run_times": {"this_property": ["r²SCAN+U+rVV10 single point with band energies, 9 runs (40 atoms, 32 k-points, spin-polarised): from 46 s (bands at 2 k-points) to 7.4 min (bands at 256 k-points) on 16 vCPUs, summing to 33 min.", "BoltzTraP2, band interpolation and Boltzmann transport (40 atoms, 16 bands, 434 irreducible k-points): 14 s on 4 vCPUs (AMD EPYC).", "Together these used 8.7 vCPU-hours."]}}